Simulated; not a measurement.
{"formula": "PbScInCl6", "space_group": "P312", "property": "effective masses", "method": {"name": "r²SCAN+rVV10 without spin–orbit coupling or phonons, as the bare bands' conductivity masses, averaged over each edge's carriers at 300 K", "program": "The DFT code and BoltzTraP2 26.3.1"}, "notes": ["A carrier's mass is the harmonic mean over directions.", "The distance to the next band is the least at one k-point, among the states within 0.1 eV of the edge.", "Spin–orbit coupling on its heavy atoms can change the masses markedly.", "Coordinates of k are in the reciprocal axes of the conventional cell.", "The remaining notes are on the crystal's structure and ground state.", "The gap of a halide in r²SCAN+rVV10 is typically 25 to 35% too narrow, by our tests."], "caution": "Some of these results are doubtful; see the notes after them.", "structure": {"cell": {"a": 7.094, "c": 6.312}, "sites": [["Pb", "1a", 0, 0, 0], ["Sc", "1c", "1/3", "2/3", 0], ["In", "1f", "2/3", "1/3", 0.5], ["Cl", "6l", 0.0554, 0.3734, 0.2315]], "relaxed_in": "r²SCAN+rVV10", "starting_structure": "a calculated one from the Alexandria database"}, "values": {"electron_mass_mₑ": 6.3, "electron_masses_by_direction_mₑ": {"in the ab plane": 14, "along c": 3.0}, "electron_density_of_states_mass_mₑ": 12, "effective_density_of_conduction_states_at_300_K_per_cm3": 1.1e+21, "conduction_bottom_at": "near k = (0.39, −0.17, 0.43)", "distance_to_the_next_conduction_band_eV": 0.0, "hole_mass_mₑ": 2.0, "hole_masses_by_direction_mₑ": {"in the ab plane": 1.5, "along c": 6.2}, "hole_density_of_states_mass_mₑ": 2.3, "effective_density_of_valence_states_at_300_K_per_cm3": 8.7e+19, "valence_top_at": "A", "distance_to_the_next_valence_band_eV": 0.98}, "ground_state": {"method": "r²SCAN+rVV10", "program": "dft", "energy_above_hull_meV_per_atom": 45, "magnetic_order": "none"}, "notes_on_the_results": {"on_the_method": {"known_error": "We have no test on bands as narrow as its electrons', whose masses depend strongly on the functional, and whose real carriers often hop as small polarons."}}, "run_times": {"this_property": ["r²SCAN+rVV10 single point with band energies, 2 runs (9 atoms, 4×4×4 k-mesh): 14 s (bands at 1 k-point) and 30 s (bands at 37 k-points) on 4 vCPUs (Intel Xeon).", "r²SCAN+rVV10 single point with band energies, 3 runs (9 atoms, 4×4×4 k-mesh): from 14 s (bands at 205 k-points) to 31 s (bands at 320 k-points) on 16 vCPUs (Intel Xeon), summing to 66 s.", "BoltzTraP2, band interpolation and Boltzmann transport (9 atoms, 4 bands, 202 irreducible k-points): 4 s on 4 vCPUs (AMD EPYC).", "Together these used 21 vCPU-minutes."]}}